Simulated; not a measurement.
{"defect": "interstitial O", "place": "8.5 Å from the electrode's outer plane at interface 1, in the amorphous HfO₂", "stack": "amorphous HfO₂ between W(110) electrodes with 6.2 more O per nm²", "series": ["Interstitial O, in a stack of amorphous HfO₂ between W(110) electrodes with 6.2 more O per nm², by its depth", "Interstitials in the middle of the oxide, in a stack of amorphous HfO₂ between W(110) electrodes with 6.2 more O per nm², by the element", "Interstitial O in the middle of the oxide, for amorphous HfO₂ between electrodes, by the electrode"], "model": "The clean cell has 250 atoms and an area of 114 Å², with sides of 10.4 and 11.0 Å. It repeats the electrode and the oxide with no vacuum, so it's a shorted capacitor with two interfaces, whose outer planes of metal are 19.9 Å apart. The electrode is 5 atomic planes of bcc W(110). It has r²SCAN's lattice. The oxide has 7 O atoms beyond its formula for each interface. So thin a glass lies partly in layers along the electrodes. The learned potential PET-MAD melted the oxide and cooled it over 19 ps to its bulk's density, with springs that kept the electrode whole and the layers from mixing. r²SCAN took the lowest of 3 such stacks, tried 28 local disturbances on it (none of the last round lowered it by over 0.06 eV), and relaxed its atoms and period. It is one model, and a real interface has many structures. A barrier comes from a straight line through the oxide's inner potentials, extended towards the metal, though in a glass they can bend. ", "method": "Plane-wave PAW DFT, with waves that fade out about a cutoff of 510 eV and end at 561, a shifted 2×2×1 k-mesh and 0.2 eV of Gaussian smearing, extrapolated to none. The meta-GGA r²SCAN and the screened hybrid HSE06 each relaxed all the atoms, and the meta-GGA LAK is a single point on r²SCAN's structures. Each functional's last run had a search for lower electronic states, and a free spin unless a note says otherwise. A hybrid gives the oxide the widest gap of these, and is the least suited to the metal. The learned potential PET-MAD relaxed 29 starts at this site. r²SCAN relaxed 3 of the resulting forms, and then the lowest with its ions moved as for a higher and a lower charge. HSE06 began from r²SCAN's lowest, from any near rival of another charge, and with those moves if a level lay near the Fermi level. Before r²SCAN's lowest form was chosen, another learned potential relaxed 64 distortions of the best so far, which gave no new form to try. The lattice is the clean stack's. Every formation energy includes r²SCAN's step to a 4×4×1 mesh, which is −0.02 eV. The oxide's band edges are its bulk's in the same functional, lined up by the potential at its inner atoms. A glass's lie in the tails of its bands. The cell is neutral, so any charge on the defect comes from the electrodes, whose Fermi level sets it. Every value is for this cell's 8.8 × 10¹³ defects per cm², with no correction to a lone defect. Inside the oxide that density favours smaller charges, lowers a positive defect's levels and raises a negative one's. No value has vibrations or temperature.", "known_errors": "Against 10 measured barriers for electrons, in stacks with stoichiometric interfaces, HSE06 was 1.34 eV off on average (42% of their size), mostly too low. That failed our check, as it did no better between like cases than predicting no change. Against 8 measured barriers for electrons, in stacks with oxidised interfaces, HSE06 was 0.80 eV off on average (25% of their size), mostly too low. That failed our check, as it did no better between like cases than predicting no change. A defect's shift of the barrier had the measured sign in 9 of 9 cases in HSE06, as a median over sites, though 7 of those medians were under 0.1 eV. No formation energy or size of a shift was checked. Where this model's barriers differ from a real gate's, a defect inside the oxide can take another charge there, and its energy differs by about its charge times that. In r²SCAN, doubling the cell's area (at one k-point) lowered the formation energies of charged defects inside the oxide by 0.07 to 0.21 eV in HfO₂ (four cases, averaging 3.5% of their mean size) and by 0.4 to 0.5 eV in SiO₂ (three, 23%). It moved two in amorphous Al₂O₃ by −0.1 and +0.7 eV, the second of which had rebuilt the small cell's glass, and two at an interface by up to 0.06 eV. A harder search, from other random starts, agreed within 0.02 eV in 22 of 23 sampled cases, and lowered one O vacancy in a glass by 1.4 eV (23%). Both used only PET-MAD. Further starts from another learned potential lowered 5 of 50 cases by over 0.1 eV, by a median of 0.4 eV (19%) and up to 4.8, and the method says whether this case had those. No search annealed, so a lower form can still be missed, above all in a glass.", "notes": ["In HSE06 and r²SCAN the bonding also changed over 5 Å from the defect (W66–O97, W74–O110, Hf122–O142 and Hf144–O202), which is particular to this model, and the bands' shifts include that dipole.", "By a continuum model that is good to about a factor of two, with a charge of −2 its periodic copies raise the formation energy by roughly 0.2 eV, against a lone defect's between the same electrodes.", "Only places within 3 to 4 Å of one void were tried, and in a glass a search from 1 Å away has ended half an eV apart."], "conventions": "A formation energy exchanges atoms with O₂ molecules. Edges and peaks count from the Fermi level, and the near atoms' places from the defect, with z rising through the oxide from interface 1 to 2. The barrier runs from the Fermi level to the oxide's conduction edge, and HSE06's is for its own relaxed stack. The bands' shift fades towards a far electrode because the two are shorted. A peak is one in the density of Kohn–Sham states on the oxide's atoms near the defect, between −5 and +2.8 eV, and isn't a charge transition level. An orbital of both spins that lay wholly on those atoms would count as two states. The defect's charge state counts from the clean site, and is inferred from the count of electrons, the spin and the electrode's gain of Bader electrons, where those agree. Other charge states are given if they were found within 0.7 eV in r²SCAN, or 0.35 in HSE06. The electrode's gain is a tenth to four fifths of the charge, since the oxide's polarisation offsets part of it, and its outer layer can take part.", "formation_energy_eV": {"HSE06": -3.52, "LAK": -3.49, "r²SCAN": -3.76}, "inferred_charge_state": {"HSE06": "−2", "LAK": "−2", "r²SCAN": "−2"}, "agreement_of_the_functionals": {"formation_energy": "the same sign in all, with a spread of 0.27 eV, or 8% of its mean size"}, "relaxed_structure": {"HSE06": {"bonds_angstrom": {"O251": {"Hf137": 2.07, "Hf126": 2.14, "Hf153": 2.28, "Hf169": 2.56}}, "new_bonds_between_host_atoms_angstrom": {"W66–O97": 2.26, "Hf151–O209": 2.11, "O152–Hf189": 2.67}, "broken_bonds_angstrom": {"O90–Hf174": 2.93, "O102–Hf126": 3.25, "O106–Hf126": 3.02}, "largest_move_of_a_host_atom_angstrom": {"within 5 Å": 0.83, "beyond": 0.39}, "near_atoms_angstrom": {"O251": [0.0, 0.0, 0.0], "Hf137": [1.83, -0.09, -0.96], "Hf126": [-0.33, 1.8], "Hf153": [0.13, 2.22, 0.48], "O209": [0.45, 1.71, -1.57], "O133": [-1.87, 1.36, 0.72], "Hf169": [-0.94, 0.35, -2.36], "O91": [0.92, -2.22, -0.94], "O88": [2.16, 1.43, 0.43], "O150": [0.49, 0.71, 2.53], "O92": [-2.4, -0.58, -1.28], "O166": [-0.63, -2.24, 1.56], "O161": [2.45, -1.01, 0.94], "O82": [0.98, -0.47, -2.78], "Hf156": [1.3, -2.83, 1.03], "O195": [-3.12, -1.24, 1.2], "Hf207": [2.71, 0.66, 2.35]}}, "r²SCAN": {"bonds_angstrom": {"O251": {"Hf137": 2.07, "Hf126": 2.13, "Hf153": 2.29, "Hf169": 2.52}}, "new_bonds_between_host_atoms_angstrom": {"W74–O110": 2.48, "Hf122–O142": 2.29, "Hf144–O202": 2.7, "Hf151–O209": 2.11, "O152–Hf189": 2.73}, "broken_bonds_angstrom": {"O90–Hf174": 2.95, "O102–Hf126": 3.25, "O106–Hf126": 3.04}, "largest_move_of_a_host_atom_angstrom": {"within 5 Å": 0.82, "beyond": 0.58}}}, "other_minima_without_the_electronic_search": {"r²SCAN": [{"eV_higher": 4.48, "bonded_to": "two Hf and one O"}]}, "electrons": {"HSE06": {"oxide_edges_nearest_the_defect_in_the_clean_stack_eV": {"valence": -4.15}, "those_edges_as_the_layer_of_defects_shifts_them_eV": {"valence": -3.72, "conduction": 1.83}, "peaks_that_it_adds_in_that_gap": "none found", "bader_electrons_gained_by_the_electrode": -0.84, "bader_charges": {"O251": -1.36, "Hf137": 2.74, "Hf126": 2.73, "Hf153": 2.75, "Hf169": 2.73}, "their_changes_from_the_clean_stack": {"Hf137": -0.01, "Hf126": 0.03, "Hf153": -0.01, "Hf169": 0.0}, "spin_on_the_near_atoms_muB": 0.0, "shift_of_the_oxide's_bands_eV_by_distance_from_that_interface": {"4 Å": 0.19, "7 Å": 0.44, "10 Å": 0.44, "14 Å": 0.37, "16 Å": 0.22}}, "LAK": {"oxide_edges_nearest_the_defect_in_the_clean_stack_eV": {"valence": -3.51}, "those_edges_as_the_layer_of_defects_shifts_them_eV": {"valence": -3.0, "conduction": 1.58}, "peaks_that_it_adds_in_that_gap": "none found", "bader_electrons_gained_by_the_electrode": -0.82, "bader_charges": {"O251": -1.37, "Hf137": 2.75, "Hf126": 2.73, "Hf153": 2.76, "Hf169": 2.74}, "their_changes_from_the_clean_stack": {"Hf137": 0.0, "Hf126": 0.04, "Hf153": -0.01, "Hf169": 0.0}, "spin_on_the_near_atoms_muB": 0.0, "shift_of_the_oxide's_bands_eV_by_distance_from_that_interface": {"4 Å": 0.26, "7 Å": 0.52, "10 Å": 0.52, "14 Å": 0.39, "16 Å": 0.21}}, "r²SCAN": {"oxide_edges_nearest_the_defect_in_the_clean_stack_eV": {"valence": -3.4}, "those_edges_as_the_layer_of_defects_shifts_them_eV": {"valence": -2.91, "conduction": 1.54}, "peaks_that_it_adds_in_that_gap": "none found", "bader_electrons_gained_by_the_electrode": -0.77, "bader_charges": {"O251": -1.34, "Hf137": 2.69, "Hf126": 2.69, "Hf153": 2.71, "Hf169": 2.69}, "their_changes_from_the_clean_stack": {"Hf137": -0.01, "Hf126": 0.04, "Hf153": -0.01, "Hf169": 0.0}, "spin_on_the_near_atoms_muB": 0.0, "shift_of_the_oxide's_bands_eV_by_distance_from_that_interface": {"4 Å": 0.25, "7 Å": 0.5, "10 Å": 0.5, "14 Å": 0.37, "16 Å": 0.2}}}, "run_times": ["search of the defect's forms with the learned potential PET-MAD (251 atoms): 405 s on 16 vCPUs (AMD EPYC).", "relaxation with r²SCAN (250 atoms): 175 s on 16 vCPUs (AMD EPYC).", "single point with r²SCAN, 3 runs (250 to 251 atoms): 482 to 2,092 s each on 32 vCPUs (AMD EPYC, Intel Xeon).", "relaxation with r²SCAN, 5 runs (251 atoms): 784 to 1,616 s each on 32 vCPUs (AMD EPYC 9755, Intel Xeon).", "relaxations with a learned potential, and not DFT (251 atoms): 17 s on one shared H100.", "single point with r²SCAN (251 atoms): 20 s on one H100.", "relaxation with r²SCAN (250 atoms): 28 s on one H100.", "single point with HSE06, 2 runs (250 to 251 atoms): 222 to 278 s each on one H100.", "relaxation with HSE06 (250 atoms): 52 s on one H200.", "single point with HSE06 (250 atoms): 226 s on one H200.", "relaxation with HSE06, 2 runs (250 to 251 atoms): 67 to 90 s each on one H100.", "single point with LAK (250 atoms): 974 s on 32 vCPUs (AMD EPYC).", "single point with LAK (251 atoms): 79 s on one H100."]}